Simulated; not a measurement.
{"formula": "Nb4AlC3", "space_group": "P6_3/mmc", "property": "relaxed structure and ground state", "method": {"name": "OFR2", "program": "VASP 6.6.1", "in_general": "The crystal is relaxed with density functional theory in VASP, a plane-wave PAW code, using OFR2, a meta-GGA functional that takes the density's Laplacian in place of the orbitals' kinetic energy, with spin. DFT starts from a learned potential's guess (PET-MAD or PET-OMat) where that lies near the starting structure, and from the starting structure too where the guess goes far. A few collinear magnetic orders are tried wherever a moment survives, and the relaxation keeps the starting symmetry unless such an order lowers it. All this is at 0 K, for perfectly ordered crystals, without zero-point energy, spin–orbit coupling, a Hubbard U or long-range dispersion forces. VASP gives the energies, forces and stresses, and our own optimiser moves the atoms and the cell, with the stress corrected for the finite cutoff. In our tests 14 of 17 magnets with up to four atoms gave a result, for 4 to 38 core-hours each, and most larger ones hadn't after three hours on 16 CPUs. Its stress missed its energy's slope by enough to move the volumes of elemental H, Mn and Fe by 4 to 5%, and its forces on Zr were noisy by up to 0.08 eV/Å. Two elements that it doesn't take here converged in it to energies that seem too low by over 0.1 eV per atom, and a compound could do the same.", "caveats": ["In our tests this functional took one or more elements, which it isn't run on, to energies that seem too low by over 0.1 eV per atom. A compound could do the same."]}, "structure": {"cell": {"a": 3.138, "c": 24.206}, "sites": [["Nb", "4e", 0, 0, 0.1574], ["Nb", "4f", "1/3", "2/3", 0.0552], ["Al", "2c", "1/3", "2/3", 0.25], ["C", "2a", 0, 0, 0], ["C", "4f", "1/3", "2/3", 0.6085]], "relaxed_in": "OFR2", "starting_structure": "a calculated one from the Materials Project", "before_relaxation": {"space_group": "P6_3/mmc", "cell": {"a": 3.16, "c": 24.365}, "sites": [["Nb", "4e", 0, 0, 0.1572], ["Nb", "4f", "1/3", "2/3", 0.0552], ["Al", "2c", "1/3", "2/3", 0.25], ["C", "2a", 0, 0, 0], ["C", "4f", "1/3", "2/3", 0.6087]]}}, "values": {"volume_Å3_per_atom": 12.9, "density_g_per_cm3": 6.99, "formation_energy_eV_per_atom": -0.672, "band_gap_eV": 0.0, "magnetic_order": "none"}, "notes_on_the_results": {"notes": ["Relaxed Nb₄AlC₃: space group P6_3/mmc, 16 atoms in the primitive cell, 12.90 Å³ per atom, 6.99 g/cm³", "Neighbours: Nb1 has 3 C at 2.16 Å, 3 Al at 2.88 Å and 9 Nb (3 at 3.07 and 6 at 3.14 Å). Nb2 has 6 C (3 at 2.22 and 3 at 2.25 Å) and 12 Nb (3 at 3.07, 6 at 3.14 and 3 at 3.23 Å) [NbC₆ octahedron]. Al has 6 Nb at 2.88 Å and 6 Al at 3.14 Å [anticuboctahedron]. C1 has 6 Nb at 2.25 Å. C2 has 6 Nb (3 at 2.16 and 3 at 2.22 Å).", "Formation energy: −0.672 eV per atom, from bcc Nb (space group Im-3m), fcc Al (space group Fm-3m) and graphite (space group P6_3/mmc).", "Magnetism: no moments. No lower state came from starting with parallel spins.", "Band gap (OFR2): none, so it is a metal. Its electrons could fill whole bands, but these overlap the next by at least 1.40 eV. The density of states at the Fermi level, averaged over about 0.1 eV, is 0.30 per eV per atom."]}, "run_times": {"this_calculation": ["VASP, OFR2 single point, 3 runs (16 atoms, light settings): from 20 min (200 k-points) to 2.8 h (200 k-points, spin-polarised) on 4 vCPUs, summing to 3.6 h.", "VASP, OFR2 single point (16 atoms, 338 k-points): 12 min on 16 vCPUs (AMD EPYC).", "The learned potential PET-OMat, finite-difference Hessian to precondition DFT's relaxation (16 atoms): 11 s on 4 vCPUs (AMD EPYC).", "VASP, OFR2 relaxation (16 atoms, 200 k-points, 4 steps): 19 min on 16 vCPUs (AMD EPYC).", "VASP, OFR2 single point with band energies (16 atoms, 294 k-points, bands at 90 k-points): 10 min on 16 vCPUs (Intel Xeon).", "Together these used 25 vCPU-hours."]}}